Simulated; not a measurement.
{"formula": "Mg6PtGa", "space_group": "I4/mmm", "property": "electric field gradients and quadrupole couplings", "method": {"name": "r²SCAN", "program": "dft", "known_error": "These runs use's own PAW data, which differ from the ground state's."}, "notes": ["The gradients are for atoms at rest. Vzz is the tensor's principal value of largest size. A coupling is the size of eQVzz/h, for the isotope's tabulated quadrupole moment Q (Stone, IAEA, INDC(NDS)-0833, 2021). A site's number counts its element's sites in the structure's order.", "Spin–orbit coupling is left out, which can move the gradients at and beside Pt. In our tests it moved some heavy elements' by next to nothing, and Bi's in Bi₂Se₃ by over half.", "We haven't compared a gradient at Pt with measurement, so the known error doesn't cover it."], "caution": "Some of these results are doubtful; see the notes after them.", "values": {"sites": {"Mg1": {"Vzz_1e21_V_per_m2": 0.1, "asymmetry": 0.0, "isotope": "25Mg", "quadrupole_coupling_size_MHz": 0.494, "highest_NQR_line_MHz": 0.148}, "Mg2": {"Vzz_1e21_V_per_m2": -1.0, "asymmetry": 0.23, "isotope": "25Mg", "quadrupole_coupling_size_MHz": 4.81, "highest_NQR_line_MHz": 1.43}, "Pt": {"Vzz_1e21_V_per_m2": -3.49, "asymmetry": 0.0, "Vzz_axis": "along c"}, "Ga": {"Vzz_1e21_V_per_m2": -2.2, "asymmetry": 0.0, "isotope": "69Ga", "quadrupole_coupling_size_MHz": 9.08, "highest_NQR_line_MHz": 4.54}}}, "structure": {"cell": {"a": 4.705, "c": 13.943}, "sites": [["Mg", "4e", 0, 0, 0.2446], ["Mg", "8g", 0, 0.5, 0.1073], ["Pt", "2a", 0, 0, 0], ["Ga", "2b", 0, 0, 0.5]], "relaxed_in": "r²SCAN", "starting_structure": "a calculated one from the Alexandria database"}, "ground_state": {"method": "r²SCAN", "program": "dft", "energy_above_hull_meV_per_atom": 99, "magnetic_order": "none"}, "notes_on_the_results": {"notes": ["At Pt, a coarser mesh of k-points changes the gradient by 11%.", "By Löwdin's projections in the DFT code, Pt's d orbitals hold 9.43 electrons, and dxy + dx²−y² − (dxz + dyz)/2 − dz² is 0.00, with z along the axis of Vzz. These counts move charge from anions to cations, so they compare only between sites with like neighbours, and to about 0.03 electron. A positive imbalance makes Vzz more positive, but uneven p orbitals, which aren't counted, often outweigh it.", "The gradient at Pt is what is left of large parts that cancel.", "At Mg1, Mg2 and Ga, a coarser mesh of k-points may change the gradient by up to a quarter, or by 0.04 × 10²¹ V/m² where it is small."]}, "run_times": {"this_property": ["r²SCAN single point with electric field gradients (8 atoms, 2,700 k-points): 29 s on 4 vCPUs (Intel Xeon).", "r²SCAN single point with electric field gradients on a coarser k-mesh as a check (8 atoms, 1,200 k-points): 20 s on 4 vCPUs (Intel Xeon).", "r²SCAN single point (8 atoms, 576 k-points): 17 s on 4 vCPUs (Intel Xeon).", "Together these used 4.4 vCPU-minutes."]}}